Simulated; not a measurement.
{"formula": "V3CrRh", "space_group": "C2/m", "property": "relaxed structure and formation energy", "method": {"name": "r²SCAN", "program": "dft", "known_error": "On magnetic metals in our tests, it missed measured formation enthalpies by 0.08 eV per atom and volumes by 2% on average. Its competing phases and elements may have used any of our builds. Put on one zero, their energies agreed within 0.13 meV per atom in nine of ten, but about one magnetic run in fifty ended in another state."}, "notes": ["A learned potential took the relaxation's first steps, and DFT finished it. No distortion of lower symmetry was looked for, except any that an order of spins or orbitals brings, so the crystal may be unstable against one.", "The hull is built from a list of measured and predicted phases of these elements, in the same method. Most of those were relaxed by a learned potential and then loosely by DFT, which in a few left the potential's cell as it was.", "In our tests the cohesive energies of 22 transition metals missed by 0.4 eV per atom on average, and a compound carries its elements' errors in proportion.", "The states at the Fermi level are averaged over about 0.1 eV.", "A label such as V1 counts that element's sites, in the structure's order.", "The formation energy is relative to bcc V, antiferromagnetic bcc Cr and fcc Rh.", "Our list of phases has no other structure of this formula, so none was compared.", "r²SCAN puts the magnetic metals Cr, Fe and Co too low in energy beside many of their compounds, so one that has been made can seem unstable, most of all where that element is among its competing phases. In our tests, the formation energies of CoSb, Co₂P, Zr₂Co, HfCo₂, FeGe, FeSi and Cr₃Si lay about 0.1 to 0.2 eV per atom above measured ones, but those of Pt's alloys with Cr or Fe (CrPt₃, FePt, FePt₃ and Fe₃Pt) lay about as far below.", "r²SCAN can give a metal moments that are too large, or that the real one lacks, and can choose the wrong order."], "caution": "Some of these results are doubtful; see the notes after them.", "values": {"formation_energy_eV_per_atom": -0.159, "energy_above_hull_meV_per_atom": 133, "cohesive_energy_eV_per_atom": 4.75, "band_gap_eV": 0.0, "states_at_fermi_level_per_eV_per_atom": 0.84, "unenhanced_sommerfeld_coefficient_mJ_per_K2_per_mol_of_atoms": 1.98, "density_g_per_cm3": 7.79, "volume_Å3_per_atom": 13.12, "magnetic_order": "ferrimagnetic", "kind_of_order_is_decided_in_this_method": false, "net_moment_μB_per_formula_unit": 0.6, "dimensions_of_bonding": 3, "is_polar": false, "nearest_neighbours_Å": {"V–Cr": 2.47, "V–V": 2.51, "V–Rh": 2.56}, "neighbours": {"V1": "4 Cr (2 at 2.50, 1 at 2.63 and 1 at 2.66 Å), 8 V (3 at 2.51 to 2.56 and 5 at 2.90 to 2.99 Å) and 2 Rh at 2.59 and 3.04 Å", "V2": "3 Cr (1 at 2.47 and 2 at 2.55 Å), 7 V at 2.56 to 3.10 Å and 4 Rh (2 at 2.58 and 2 at 2.95 Å)", "V3": "7 V (6 at 2.51 to 2.66 and 1 at 3.04 Å), 4 Rh (2 at 2.56 and 2 at 2.95 Å) and 3 Cr (1 at 2.93 and 2 at 3.01 Å)", "Cr": "10 V at 2.47 to 3.01 Å, 2 Rh at 2.61 and 3.04 Å and 2 Cr at 2.91 Å", "Rh1": "10 V (4 at 2.58, 2 at 2.59 and 4 at 2.95 Å), 2 Rh at 2.64 Å and 2 Cr at 3.04 Å", "Rh2": "10 V (4 at 2.56, 4 at 2.95 and 2 at 3.04 Å), 2 Cr at 2.61 Å and 2 Rh at 2.64 Å"}, "lowest_mixture_of_other_formulas": [{"formula": "V3Rh", "space_group": "Pm-3n", "share_of_atoms": 0.8, "formation_energy_eV_per_atom": -0.365, "structure_is_from": "the Materials Project"}, {"formula": "Cr", "share_of_atoms": 0.2}], "energy_above_that_mixture_meV_per_atom": 133}, "structure": {"cell": {"a": 12.551, "b": 4.13, "c": 5.289, "beta": 106.91}, "sites": [["V", "4i", 0.2042, 0, 0.3017], ["V", "4i", 0.3973, 0, 0.1067], ["V", "4i", 0.3997, 0, 0.6055], ["Cr", "4i", 0.2052, 0, 0.8047], ["Rh", "2a", 0, 0, 0], ["Rh", "2c", 0, 0, 0.5]], "relaxed_in": "r²SCAN", "before_relaxation": {"source": "a calculated one from the Alexandria database", "space_group": "C2/m", "cell": {"a": 12.602, "b": 4.14, "c": 5.261, "beta": 106.96}, "sites": [["V", "4i", 0.2057, 0, 0.3022], ["V", "4i", 0.3955, 0, 0.1105], ["V", "4i", 0.3999, 0, 0.6107], ["Cr", "4i", 0.2063, 0, 0.8026], ["Rh", "2a", 0, 0, 0], ["Rh", "2c", 0, 0, 0.5]]}}, "notes_on_the_results": {"notes": ["The magnetic order is undecided, since the lowest states are too close to rank with confidence."]}, "run_times": {"relaxation_and_ground_state": ["The learned potential PET-OMat, first guess at the structure, which DFT may not use (10 atoms): 8 s on 4 vCPUs (AMD EPYC).", "r²SCAN single point (10 atoms, 72 k-points, spin-polarised): 43 s on 4 vCPUs (AMD EPYC).", "r²SCAN single point, 6 runs (10 atoms, spin-polarised, light settings): from 31 s (315 k-points) to 3.5 min (384 k-points) on 16 vCPUs (AMD EPYC), summing to 16 min.", "r²SCAN relaxation, 8 runs: from 12 s (10 atoms, 315 k-points, 8 steps) to 55 s (20 atoms, 144 k-points, spin-polarised, 7 steps) on 16 vCPUs (AMD EPYC), summing to 4.8 min.", "r²SCAN single point (10 atoms, 384 k-points, light settings): 21 s on 4 vCPUs (AMD EPYC).", "r²SCAN single point, 63 runs: from 9 s (10 atoms, 432 k-points, spin-polarised, light settings) to 63 s (20 atoms, 384 k-points, spin-polarised) on 16 vCPUs, summing to 24 min.", "r²SCAN single point with band energies (10 atoms, 768 k-points, bands at 488 k-points, spin-polarised): 42 s on 16 vCPUs (AMD EPYC).", "Together these used 12 vCPU-hours."]}}